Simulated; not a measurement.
{"material": "amorphous Al₅₄B₂₆Si₂₀ oxynitride with 5% N", "family": "silicate glasses and oxynitrides", "design": {"base": "Al", "second": "Si", "second_percent": 20, "third": "B", "third_percent": 26, "fourth": null, "fourth_percent": 0, "nitrogen": 5}, "nominal_atomic_percent": {"Al": 21.09, "B": 10.15, "N": 3.05, "O": 57.9, "Si": 7.81}, "method": "One cell of this glass, which learned potentials quenched from the melt and DFT then relaxed. One cell's values scatter about the glass's. Springs kept the hot anions from pairing. So fast a quench leaves more disorder than a real glass has, and the composition may really crystallise or unmix. VASP then calculated the cells in r²SCAN+rVV10 at one k-point, without spin. A cell counts as relaxed if no force is over 0.15 eV/Å. A learned potential proposes how the ions follow a strain or a field, and directions in which it slides are pinned. That can leave one cell's modulus a fifth too high. The moduli are Voigt's averages, an upper bound. Neighbours are counted within 1.32 times the cation's usual distance to its three nearest anions, and their means are over the cations. The mean bond length averages each kind of bond's median. The formation energy is from the elements' crystals and molecules, whose runs had their own cutoff and k-meshes, with no correction. The electrons' responses are plain r²SCAN's. The spectrum is of independent electrons on a finer mesh, with the empty bands raised by HSE06's shift. Tauc's line is fitted where α is 30,000 to 200,000 per cm, and no gap is given where it ends well below the cells' lowest transitions. The index is at 633 nm, from ε∞ in a finite field, with that spectrum's dispersion.", "check_against_measurements": {"summary": "Against measurements on dense films and bulk glasses of oxides and oxynitrides, this method's mean error, and its root-mean-square error in a change, were: density 1% low and 5% (45 cases); Young's modulus 18% low and 21% (29 cases); index 1% high and 3% (34 cases); dielectric constant κ 3% low and 37% (76 cases); Tauc gap 13% low and 23% (31 cases, and 1 with no value). Over amorphous materials of all sorts, they were 1% high and 2% for 50 bond lengths, and 1% high and 13% for 53 coordination numbers. No formation energy or thermal conductivity was compared.", "properties": {"density": {"bar": "met", "least_change_taken_as_resolved": "12%"}, "Young's modulus": {"bar": "missed, with an error in a change of 21% (23% among films), against a bar of 11% and 64% for predicting no change", "least_change_taken_as_resolved": "26%"}, "refractive index": {"bar": "missed, with an error in a change of 4.1% among films, against a bar of 3.5% and 19% for predicting no change", "least_change_taken_as_resolved": "7%"}, "dielectric constant κ": {"bar": "missed, with an error in a change of 37% (45% among films), against a bar of 15% and 90% for predicting no change", "least_change_taken_as_resolved": "57%"}, "Tauc gap": {"bar": "missed, with an error in a change of 23%, against a bar of 9% and 39% for predicting no change", "least_change_taken_as_resolved": "26%"}, "mean bond length": {"bar": "missed, with an error in a change of 2.7% among films, against a bar of 2% and 22% for predicting no change", "least_change_taken_as_resolved": "4%"}, "mean coordination number": {"bar": "missed, with an error in a change of 13% (15% among films), against a bar of 10% and 69% for predicting no change", "least_change_taken_as_resolved": "17%"}}}, "atoms_in_the_cell": {"Al": 21, "B": 10, "N": 3, "O": 56, "Si": 7}, "density_g_per_cm3": 2.657, "youngs_modulus_gpa": 70.814, "mean_coordination": 4.0, "mean_bond_length_angstrom": 1.685, "formation_energy_ev_per_atom": -2.86, "static_dielectric_constant": 6.629, "refractive_index": 1.605, "tauc_gap_ev": 6.617, "bulk_modulus_gpa": 38.163, "shear_modulus_gpa": 29.735, "electronic_dielectric_constant": 2.542, "hse06_gap_between_levels_at_gamma_ev": 5.392, "failures": [], "structure_from_the_learned_potential": {"cubic_cell_side_angstrom": 10.438, "positions_angstrom": {"Al": [[0.604, 6.093, 3.135], [6.686, 2.176, 2.965], [7.276, 8.122, 3.575], [2.244, 8.75, 3.219], [6.265, 4.982, 3.265], [9.076, 1.508, 3.76], [9.132, 4.385, 2.374], [8.655, 7.184, 7.715], [1.298, 0.851, 3.333], [6.192, 0.182, 8.506], [5.427, 2.581, 6.969], [9.361, 0.169, 9.599], [3.984, 0.218, 1.714], [5.241, 7.593, 1.766], [3.583, 8.025, 7.986], [9.846, 3.588, 9.717], [10.021, 5.704, 5.624], [5.919, 0.29, 4.876], [1.173, 0.579, 5.93], [2.477, 4.905, 9.157], [3.72, 1.667, 4.273]], "B": [[7.138, 5.564, 6.074], [10.222, 1.99, 1.131], [5.274, 8.916, 10.175], [8.156, 2.177, 7.868], [3.892, 7.594, 5.192], [6.918, 9.086, 6.218], [2.271, 3.704, 2.999], [6.784, 6.796, 9.775], [10.241, 8.287, 4.217], [0.258, 5.756, 0.316]], "N": [[1.714, 5.797, 0.125], [2.078, 4.994, 2.808], [2.42, 2.42, 3.22]], "O": [[6.12, 5.945, 6.942], [7.181, 2.675, 7.096], [3.603, 6.12, 8.023], [10.24, 1.208, 2.265], [4.425, 3.951, 6.735], [2.492, 0.47, 4.786], [10.359, 7.137, 7.325], [9.451, 2.782, 7.901], [3.603, 3.65, 9.452], [4.882, 0.65, 3.289], [6.505, 5.474, 9.806], [6.96, 5.106, 4.851], [3.719, 8.145, 3.941], [10.168, 3.364, 1.214], [1.378, 1.889, 7.014], [1.068, 3.829, 8.726], [7.411, 4.764, 1.746], [4.048, 6.21, 5.33], [3.93, 1.345, 0.438], [9.757, 5.087, 3.908], [4.448, 9.076, 0.971], [2.016, 8.338, 8.54], [6.315, 10.212, 6.763], [7.868, 8.375, 6.723], [8.347, 2.963, 3.158], [8.438, 5.778, 6.55], [3.926, 8.35, 6.314], [0.809, 9.451, 6.452], [0.02, 1.216, 4.725], [0.443, 7.098, 4.672], [0.63, 9.263, 3.761], [6.423, 8.963, 4.899], [10.235, 1.599, 10.249], [5.184, 1.7, 8.571], [10.003, 9.316, 8.71], [4.138, 6.269, 1.516], [4.785, 9.039, 8.85], [6.33, 9.967, 10.174], [0.511, 4.37, 6.227], [7.781, 7.388, 9.165], [8.116, 3.351, 9.978], [5.869, 7.594, 0.048], [1.739, 7.36, 2.279], [6.998, 1.189, 1.577], [2.389, 10.233, 2.281], [8.76, 9.893, 0.611], [6.242, 6.781, 3.022], [5.505, 3.409, 3.29], [6.757, 9.012, 2.15], [8.917, 8.238, 3.994], [9.822, 5.375, 9.8], [10.101, 5.899, 1.612], [7.989, 0.946, 8.566], [5.71, 3.221, 0.382], [4.917, 1.606, 5.592], [7.416, 0.978, 4.226]], "Si": [[0.636, 8.572, 7.769], [2.566, 6.096, 1.563], [0.556, 3.207, 7.304], [7.296, 10.152, 1.11], [4.54, 2.497, 9.975], [6.971, 4.196, 0.224], [4.536, 5.53, 6.742]]}}, "structure_relaxed_by_dft": {"cubic_cell_side_angstrom": 10.418, "positions_angstrom": {"Al": [[0.6, 6.09, 3.139], [6.672, 2.175, 2.97], [7.266, 8.106, 3.564], [2.245, 8.737, 3.186], [6.26, 4.975, 3.26], [9.051, 1.508, 3.773], [9.113, 4.388, 2.384], [8.652, 7.165, 7.714], [1.282, 0.83, 3.333], [6.179, 0.177, 8.494], [5.415, 2.574, 6.947], [9.349, 0.158, 9.577], [3.972, 0.226, 1.704], [5.217, 7.579, 1.78], [3.588, 8.017, 7.967], [9.827, 3.589, 9.697], [10.02, 5.714, 5.641], [5.897, 0.272, 4.866], [1.175, 0.574, 5.93], [2.471, 4.911, 9.128], [3.705, 1.659, 4.267]], "B": [[7.126, 5.544, 6.071], [10.19, 1.986, 1.135], [5.27, 8.9, 10.167], [8.142, 2.177, 7.857], [3.893, 7.59, 5.168], [6.925, 9.058, 6.212], [2.256, 3.688, 2.993], [6.765, 6.782, 9.759], [10.229, 8.294, 4.207], [0.241, 5.757, 0.308]], "N": [[1.697, 5.791, 0.118], [2.064, 4.982, 2.809], [2.41, 2.406, 3.206]], "O": [[6.101, 5.939, 6.933], [7.164, 2.682, 7.089], [3.585, 6.11, 7.995], [10.205, 1.209, 2.278], [4.408, 3.939, 6.699], [2.486, 0.464, 4.782], [10.36, 7.098, 7.303], [9.442, 2.776, 7.885], [3.592, 3.652, 9.418], [4.868, 0.646, 3.273], [6.489, 5.458, 9.78], [6.938, 5.077, 4.851], [3.723, 8.145, 3.911], [10.128, 3.361, 1.212], [1.392, 1.877, 7.02], [1.06, 3.834, 8.717], [7.4, 4.754, 1.737], [4.035, 6.201, 5.304], [3.921, 1.341, 0.424], [9.73, 5.098, 3.92], [4.436, 9.062, 0.979], [2.022, 8.325, 8.532], [6.315, 10.184, 6.757], [7.891, 8.35, 6.698], [8.332, 2.967, 3.174], [8.426, 5.761, 6.55], [3.929, 8.341, 6.296], [0.803, 9.422, 6.437], [0.011, 1.21, 4.739], [0.452, 7.104, 4.67], [0.642, 9.266, 3.745], [6.412, 8.932, 4.891], [10.219, 1.591, 10.231], [5.173, 1.7, 8.548], [9.974, 9.269, 8.692], [4.125, 6.252, 1.508], [4.788, 9.025, 8.832], [6.324, 9.956, 10.169], [0.532, 4.362, 6.21], [7.759, 7.382, 9.146], [8.096, 3.332, 9.935], [5.855, 7.576, 0.063], [1.732, 7.34, 2.271], [7.013, 1.202, 1.58], [2.378, 10.224, 2.263], [8.76, 9.862, 0.614], [6.23, 6.766, 3.021], [5.489, 3.409, 3.27], [6.745, 9.004, 2.153], [8.906, 8.245, 3.978], [9.779, 5.379, 9.772], [10.075, 5.884, 1.615], [7.981, 0.939, 8.553], [5.694, 3.213, 0.376], [4.907, 1.59, 5.579], [7.393, 0.975, 4.226]], "Si": [[0.643, 8.542, 7.756], [2.554, 6.068, 1.555], [0.562, 3.198, 7.292], [7.297, 10.139, 1.115], [4.527, 2.493, 9.94], [6.96, 4.182, 0.217], [4.521, 5.519, 6.718]]}}, "run_times": ["melt and quench on the learned potential PET-MAD-S 1.6 (with VASP's single points, to correct its pressure), 6 runs (97 to 100 atoms): 4,917 to 8,740 s each on 4 vCPUs (AMD EPYC, Intel Xeon).", "r²SCAN+rVV10 relaxation in VASP, 6 runs (97 to 100 atoms): 193 to 576 s each on 16 vCPUs (AMD EPYC, Intel Xeon).", "r²SCAN response to a field in VASP, 4 runs (97 to 100 atoms): 395 to 1,052 s each on 16 vCPUs (AMD EPYC, Intel Xeon).", "r²SCAN+rVV10 force constants in VASP, 4 runs (97 to 100 atoms): 338 to 658 s each on 16 vCPUs (AMD EPYC, Intel Xeon).", "r²SCAN+rVV10 elastic constants in VASP, 6 runs (97 to 100 atoms): 496 to 932 s each on 16 vCPUs (AMD EPYC, Intel Xeon).", "HSE06 levels in VASP, 4 runs (97 to 100 atoms): 110 to 151 s each on 16 vCPUs (AMD EPYC, Intel Xeon).", "r²SCAN optical spectrum in VASP, 4 runs (97 to 100 atoms): 347 to 833 s each on 16 vCPUs (AMD EPYC, Intel Xeon)."]}